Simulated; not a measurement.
{"material": "amorphous Zr₀.₉La₀.₁O₁.₁₉N₀.₅₁ on GaN", "family": "amorphous insulators on GaN and silicon carbide", "design": {"channel": "GaN", "host": "Zr", "guest": "La", "share": 0.1, "nitrogen": 0.3}, "what": "one cell of amorphous Zr₀.₉La₀.₁O₁.₁₉N₀.₅₁", "formula": "La4Zr35N20O46", "method": "Quenched from the melt with the learned potential PET-MAD, which also gave the vibrations, and relaxed with its cell in r²SCAN (our DFT code). The gap with vibrations is from one snapshot, so its difference from the gap at rest is noisy. A gap is at Γ. It passes over one filled level for every 20 anions, and up to as many empty ones that are spread over fewer than ten atoms. The optical permittivity is from r²SCAN in VASP.", "check_against_measurements": {"summary": "Barriers for holes were compared with 18 photoemission values from three groups, mostly of simple oxides on GaN. A change of insulator within one group's values was 0.63 eV off, against 1.03 eV for predicting no change, but among the metal oxides alone it was hardly better than predicting no change. Barriers for electrons failed the same check (1.6 eV off, no better than no change), and oxynitrides, the interface's own dipole and the other properties are unchecked.", "properties": {"barrier for holes": {"bar": "missed, with an error in a change of 0.63 eV, where 0.5 was allowed and predicting no change gives 1.03", "least_change_taken_as_resolved": "0.65 eV"}}, "failed": {"barrier for electrons": "an error in a change of 1.63 eV, against a bar of 0.50 and 1.60 for predicting no change"}}, "known_limit": "Against 12 measured cases on GaN and SiC, ten of this method's conduction edges were within about 0.8 eV, as often high as low. MgO's was about 3 eV too low, and that of an oxide of Al and Ti 1.5 eV too high. So a change in the barrier for electrons between insulators was no better than predicting none.", "caveats": ["By our own rule, a cell is partly crystallised if its cations' strongest Bragg peak is over half a perfect crystal's. Glassy ones have 0.15 to 0.4 of it, and some lie between.", "The hybrid's gaps of these glasses can miss those of real films by about 2 eV either way. Silica's is 9.9 eV against a measured 8.9 (Afanas'ev and Stesmans, 2000), and MgO's barriers on GaN are 2.3 eV for holes and 0.1 for electrons, against a measured 1.2 and 2.8 (Supardan and colleagues, 2019)."], "quench_ps": 13.8, "partly_crystallised": false, "density_g_cm3": 5.513, "optical_permittivity_zz": 5.443, "gap_ev": {"r2scan": 2.909, "hse06": 3.699, "dielectric_dependent_pbe0": 3.934, "dielectric_dependent_pbe0_with_vibrations": 3.719}, "cations": {"La": {"anions_around": 7.5, "median_bond_angstrom": 2.5}, "Zr": {"anions_around": 6.029, "median_bond_angstrom": 2.151}}, "largest_force_left_ev_angstrom": 0.033, "structure_from_learned_potential": {"lattice_angstrom": [[11.281, 0.0, 0.0], [0.0, 11.281, 0.0], [0.0, 0.0, 11.281]], "sites_fractional": [["O", 0.4857, 0.4839, 0.0849], ["Zr", 0.1106, 0.5159, 0.1429], ["Zr", 0.0368, 0.6331, 0.4357], ["Zr", 0.6198, 0.4122, 0.2065], ["Zr", 0.0419, 0.8236, 0.9344], ["N", 0.2007, 0.081, 0.6195], ["N", 0.2361, 0.4625, 0.9941], ["Zr", 0.4283, 0.0939, 0.2648], ["O", 0.1694, 0.7046, 0.0507], ["O", 0.1626, 0.9113, 0.7925], ["Zr", 0.2549, 0.0658, 0.996], ["N", 0.1449, 0.5668, 0.5774], ["O", 0.2746, 0.0888, 0.381], ["Zr", 0.3384, 0.5406, 0.3215], ["O", 0.4926, 0.4349, 0.3291], ["O", 0.7377, 0.7854, 0.6933], ["O", 0.7595, 0.0162, 0.7129], ["O", 0.1917, 0.3545, 0.6796], ["O", 0.9414, 0.9503, 0.8482], ["Zr", 0.1399, 0.9534, 0.4733], ["N", 0.8187, 0.2353, 0.9107], ["O", 0.9536, 0.2314, 0.6666], ["Zr", 0.3239, 0.1956, 0.5216], ["O", 0.7202, 0.4894, 0.3536], ["O", 0.5834, 0.7926, 0.8776], ["N", 0.3476, 0.6655, 0.7355], ["O", 0.4174, 0.3517, 0.5876], ["Zr", 0.5178, 0.9154, 0.0042], ["O", 0.8699, 0.7316, 0.9003], ["N", 0.0105, 0.3606, 0.1625], ["O", 0.9397, 0.5775, 0.2624], ["Zr", 0.3683, 0.3359, 0.0828], ["Zr", 0.8562, 0.8554, 0.5766], ["Zr", 0.9615, 0.5697, 0.8589], ["N", 0.497, 0.8758, 0.6209], ["O", 0.9747, 0.2686, 0.4085], ["O", 0.3726, 0.6106, 0.4839], ["O", 0.5656, 0.0099, 0.1716], ["Zr", 0.2742, 0.787, 0.1741], ["O", 0.5252, 0.2578, 0.1483], ["Zr", 0.5705, 0.0346, 0.5363], ["O", 0.361, 0.2401, 0.9152], ["O", 0.4013, 0.6911, 0.2526], ["N", 0.7503, 0.2862, 0.2595], ["N", 0.6373, 0.3164, 0.7286], ["O", 0.5731, 0.7457, 0.3976], ["Zr", 0.8448, 0.6656, 0.1414], ["La", 0.1369, 0.2182, 0.2743], ["O", 0.9481, 0.4748, 0.4708], ["Zr", 0.9714, 0.9714, 0.1759], ["Zr", 0.8906, 0.3969, 0.3025], ["Zr", 0.464, 0.279, 0.7564], ["N", 0.1053, 0.6753, 0.8313], ["O", 0.9692, 0.0047, 0.5817], ["Zr", 0.3406, 0.9675, 0.7039], ["Zr", 0.6498, 0.8744, 0.2794], ["O", 0.7315, 0.9308, 0.4642], ["Zr", 0.5622, 0.6357, 0.0196], ["O", 0.9454, 0.1293, 0.108], ["O", 0.7058, 0.5499, 0.1058], ["Zr", 0.5381, 0.724, 0.7117], ["Zr", 0.0522, 0.3589, 0.5581], ["O", 0.3574, 0.9367, 0.1207], ["N", 0.1205, 0.1696, 0.8962], ["N", 0.2978, 0.1694, 0.1386], ["Zr", 0.6906, 0.4903, 0.738], ["Zr", 0.7581, 0.891, 0.8454], ["O", 0.1235, 0.9488, 0.0553], ["N", 0.4444, 0.1204, 0.6614], ["La", 0.716, 0.1413, 0.0892], ["O", 0.3976, 0.7158, 0.0102], ["O", 0.199, 0.32, 0.4559], ["Zr", 0.3149, 0.5074, 0.6309], ["Zr", 0.9744, 0.2629, 0.9886], ["Zr", 0.3965, 0.7997, 0.4461], ["La", 0.8494, 0.1074, 0.4089], ["Zr", 0.2754, 0.6232, 0.9116], ["Zr", 0.2034, 0.3389, 0.8551], ["N", 0.6127, 0.5771, 0.603], ["N", 0.275, 0.8559, 0.5705], ["N", 0.4884, 0.1724, 0.4217], ["O", 0.8623, 0.5063, 0.7279], ["Zr", 0.0611, 0.0653, 0.7372], ["O", 0.9636, 0.5662, 0.0369], ["N", 0.0359, 0.0172, 0.3308], ["Zr", 0.6992, 0.6367, 0.4459], ["N", 0.0454, 0.7962, 0.532], ["N", 0.1685, 0.6131, 0.2945], ["O", 0.2647, 0.4032, 0.2185], ["O", 0.9427, 0.8106, 0.099], ["La", 0.6024, 0.3382, 0.485], ["O", 0.8549, 0.6933, 0.4978], ["O", 0.2499, 0.854, 0.3399], ["O", 0.4938, 0.9472, 0.3772], ["O", 0.7703, 0.7403, 0.2853], ["Zr", 0.1665, 0.7376, 0.6616], ["O", 0.7039, 0.1671, 0.5478], ["O", 0.7935, 0.9871, 0.2328], ["Zr", 0.7846, 0.1933, 0.7378], ["O", 0.5971, 0.5736, 0.858], ["O", 0.3671, 0.4342, 0.796], ["O", 0.6176, 0.7861, 0.1118], ["O", 0.3806, 0.9819, 0.8894], ["O", 0.0327, 0.4007, 0.8773], ["N", 0.6585, 0.0036, 0.9449]]}, "structure_after_r2scan": {"lattice_angstrom": [[11.24, 0.052, 0.173], [0.052, 11.429, 0.052], [0.173, 0.052, 11.175]], "sites_fractional": [["O", 0.4625, 0.5131, 0.1205], ["Zr", 0.1128, 0.517, 0.1443], ["Zr", 0.0416, 0.6346, 0.4317], ["Zr", 0.6235, 0.4169, 0.1995], ["Zr", 0.0472, 0.8244, 0.9383], ["N", 0.2012, 0.0803, 0.6258], ["N", 0.2395, 0.464, 0.9911], ["Zr", 0.4132, 0.07, 0.2709], ["O", 0.1658, 0.7024, 0.05], ["O", 0.1618, 0.9117, 0.796], ["Zr", 0.2605, 0.0729, 0.9997], ["N", 0.1515, 0.5722, 0.5727], ["O", 0.2638, 0.0857, 0.3859], ["Zr", 0.3564, 0.5413, 0.297], ["O", 0.4911, 0.4126, 0.3244], ["O", 0.7476, 0.7822, 0.697], ["O", 0.7722, 0.0082, 0.709], ["O", 0.189, 0.3591, 0.6762], ["O", 0.9396, 0.9469, 0.8611], ["Zr", 0.1401, 0.9549, 0.4759], ["N", 0.8214, 0.2328, 0.9099], ["O", 0.9489, 0.2275, 0.6674], ["Zr", 0.3222, 0.1927, 0.5217], ["O", 0.7175, 0.4911, 0.3571], ["O", 0.5853, 0.7916, 0.8835], ["N", 0.3484, 0.6617, 0.7305], ["O", 0.4153, 0.3445, 0.5822], ["Zr", 0.5175, 0.9211, 0.0061], ["O", 0.8643, 0.7282, 0.9221], ["N", 0.0121, 0.362, 0.1654], ["O", 0.9464, 0.5792, 0.2594], ["Zr", 0.3732, 0.3414, 0.079], ["Zr", 0.8582, 0.857, 0.5739], ["Zr", 0.958, 0.5719, 0.86], ["N", 0.4977, 0.8731, 0.6278], ["O", 0.9657, 0.2715, 0.4102], ["O", 0.3819, 0.5986, 0.4685], ["O", 0.5641, 0.0136, 0.1718], ["Zr", 0.2683, 0.7865, 0.1751], ["O", 0.5521, 0.297, 0.0876], ["Zr", 0.5677, 0.0293, 0.5349], ["O", 0.3558, 0.2397, 0.9151], ["O", 0.4073, 0.7081, 0.2526], ["N", 0.7467, 0.2901, 0.2616], ["N", 0.6358, 0.3109, 0.7282], ["O", 0.5773, 0.742, 0.4032], ["Zr", 0.8487, 0.6693, 0.1315], ["La", 0.1353, 0.2212, 0.2741], ["O", 0.9537, 0.4775, 0.4714], ["Zr", 0.974, 0.975, 0.1741], ["Zr", 0.8901, 0.4006, 0.3044], ["Zr", 0.4615, 0.2727, 0.7539], ["N", 0.1032, 0.6771, 0.8312], ["O", 0.9766, 0.0007, 0.5838], ["Zr", 0.3379, 0.9648, 0.7063], ["Zr", 0.6538, 0.8725, 0.28], ["O", 0.7308, 0.9298, 0.4614], ["Zr", 0.5555, 0.6465, 0.0298], ["O", 0.9465, 0.1353, 0.1129], ["O", 0.7022, 0.557, 0.1036], ["Zr", 0.536, 0.7221, 0.7173], ["Zr", 0.047, 0.3549, 0.5605], ["O", 0.355, 0.9416, 0.1253], ["N", 0.1201, 0.1727, 0.8999], ["N", 0.3127, 0.1748, 0.1429], ["Zr", 0.6807, 0.4845, 0.75], ["Zr", 0.7596, 0.8883, 0.8475], ["O", 0.1298, 0.9499, 0.055], ["N", 0.4421, 0.1165, 0.66], ["La", 0.7142, 0.1448, 0.0872], ["O", 0.3894, 0.7242, 0.0083], ["O", 0.1914, 0.3091, 0.4568], ["Zr", 0.3193, 0.5067, 0.6217], ["Zr", 0.9733, 0.2661, 0.9898], ["Zr", 0.3966, 0.7889, 0.4416], ["La", 0.8471, 0.1086, 0.4042], ["Zr", 0.2746, 0.6249, 0.9105], ["Zr", 0.2022, 0.3418, 0.8522], ["N", 0.6125, 0.5755, 0.6117], ["N", 0.2755, 0.8565, 0.5701], ["N", 0.4847, 0.1595, 0.4167], ["O", 0.8525, 0.5056, 0.7382], ["Zr", 0.0584, 0.0644, 0.7414], ["O", 0.9628, 0.5576, 0.0367], ["N", 0.034, 0.0177, 0.3304], ["Zr", 0.7033, 0.6357, 0.4514], ["N", 0.047, 0.7937, 0.5309], ["N", 0.1818, 0.6191, 0.2855], ["O", 0.2619, 0.4044, 0.2172], ["O", 0.9547, 0.8103, 0.1101], ["La", 0.6037, 0.3314, 0.4797], ["O", 0.8589, 0.6977, 0.4904], ["O", 0.2503, 0.8572, 0.3405], ["O", 0.4923, 0.9355, 0.38], ["O", 0.7696, 0.7376, 0.2796], ["Zr", 0.1669, 0.7352, 0.6578], ["O", 0.6992, 0.1592, 0.5479], ["O", 0.7932, 0.987, 0.2298], ["Zr", 0.7801, 0.1847, 0.7413], ["O", 0.5812, 0.5689, 0.8706], ["O", 0.368, 0.4288, 0.7884], ["O", 0.6151, 0.7938, 0.1128], ["O", 0.3803, 0.985, 0.8915], ["O", 0.0321, 0.4035, 0.8748], ["N", 0.6565, 0.0087, 0.9376]]}, "run_times": ["r²SCAN and HSE06 on the channel's crystal in our DFT code (4 atoms): 11 s on 16 vCPUs (Intel Xeon).", "melt, quench and vibrations of the glass with PET-MAD, 6 runs (105 atoms): 1,025 to 2,297 s each on 4 vCPUs (AMD EPYC, Intel Xeon).", "r²SCAN relaxation of the glass in our DFT code, 6 runs (105 atoms): 281 to 711 s each on 16 vCPUs (AMD EPYC, Intel Xeon).", "levels of the glass in our DFT code, once with HSE06 and twice with dielectric-dependent PBE0, 6 runs (105 atoms): 314 to 568 s each on 16 vCPUs (AMD EPYC, Intel Xeon).", "melt and quench of the insulator on the channel with PET-MAD, 10 runs (284 atoms): 699 to 1,599 s each on 16 vCPUs (AMD EPYC, Intel Xeon).", "r²SCAN relaxation of the stack in our DFT code, 10 runs (374 atoms): 461 to 2,555 s each on 16 vCPUs (AMD EPYC, Intel Xeon)."]}